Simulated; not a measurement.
{"formula": "Tl2Te3", "space_group": "C2/c", "property": "Seebeck coefficient against doping and temperature", "of": {"carriers": "holes"}, "method": {"name": "Boltzmann equation at a constant relaxation time, on r²SCAN's bands with spin–orbit coupling and without rVV10", "program": "The DFT code and BoltzTraP2 26.3.1", "known_error": "In our tests on 18 doped crystals with gaps under 1 eV in r²SCAN, it missed 76 measured coefficients by 24 μV/K in the median, and nine in ten by under 100."}, "notes": ["BoltzTraP2 interpolated the bands from 654 k-points that symmetry leaves distinct, and misses further points near the edges by about 6 meV.", "The undoped values hang on the gap, and the coefficient above all on the assumption that electrons and holes have the same relaxation time. At 300 K they hold only for a perfect crystal, since a real one's defects can outnumber so few carriers.", "Each mass is that of one parabolic band with as many holes and the same conductivity or Seebeck coefficient. Those are of the holes alone, and count the undoped crystal's own among them.", "The values without an axis are for grains of all orientations side by side. In so low a symmetry the axes are the conductivity's principal ones, which are found anew at each doping and temperature.", "While one sign of carrier conducts, the coefficient depends on how the relaxation time changes with energy, and not on its length. The second set of values has scattering in proportion to the density of states, which in doped crystals missed measurements by more, nearly always falling short, and sometimes had the wrong sign.", "The highest power factor is sought among the dopings of 10¹⁷ to 10²¹ per cm³ that give the coefficient the carriers' own sign, and leave the Fermi level within 0.5 eV of the gap.", "Doping only moves the Fermi level in the static crystal's bands, which is crude at 10²¹ per cm³. Phonon drag and polarons are left out, and whether the crystal can be so doped or so heated isn't calculated.", "The remaining notes are on the crystal's structure and ground state.", "Without spin–orbit coupling, a narrow gap in r²SCAN+rVV10 of a compound of Sb, Te, Hg or Tl can be too wide as well as too narrow.", "With spin–orbit coupling a gap in r²SCAN+rVV10 is usually too narrow, so it needn't be nearer the real one than the gap without."], "caution": "Some of these results are doubtful; see the notes after them.", "structure": {"cell": {"a": 13.274, "b": 6.563, "c": 7.997, "beta": 106.7}, "sites": [["Tl", "8f", 0.107, 0.1559, 0.4493], ["Te", "4e", 0, 0.6389, 0.25], ["Te", "8f", 0.1822, 0.3557, 0.0786]], "relaxed_in": "r²SCAN+rVV10", "starting_structure": "a calculated one from the Materials Project"}, "values": {"net_doping_per_cm3": [1e+18, 1e+19, 1e+20, 1e+21], "seebeck_coefficient_microvolt_per_K": {"300 K": [494, 302, 156, 63], "600 K": [348, 441, 260, 102], "900 K": [-174, 155, 306, 132]}, "seebeck_coefficient_with_scattering_by_density_of_states_microvolt_per_K": {"300 K": [409, 217, 55, 12], "600 K": [-41, 314, 144, 32], "900 K": [-285, -144, 188, 60]}, "seebeck_coefficient_by_axis_microvolt_per_K": {"best conducting": {"300 K": [499, 306, 158, 62], "600 K": [489, 445, 261, 100], "900 K": [-269, 262, 308, 128]}, "second": {"300 K": [488, 297, 158, 68], "600 K": [105, 444, 265, 108], "900 K": [-9, -23, 311, 137]}, "third": {"300 K": [487, 296, 151, 58], "600 K": [319, 424, 252, 101], "900 K": [-173, 151, 293, 138]}}, "conductivity_over_relaxation_time_1e18_per_ohm_m_s": {"300 K": [0.055, 0.54, 4.9, 34], "600 K": [0.058, 0.41, 3.8, 28], "900 K": [0.55, 0.54, 3.0, 23]}, "conductivity_over_relaxation_time_by_axis_1e18_per_ohm_m_s": {"best conducting": {"300 K": [0.092, 0.91, 8.4, 59], "600 K": [0.086, 0.7, 6.6, 49], "900 K": [0.79, 0.77, 5.1, 40]}, "second": {"300 K": [0.039, 0.38, 3.3, 24], "600 K": [0.045, 0.29, 2.7, 20], "900 K": [0.45, 0.45, 2.1, 17]}, "third": {"300 K": [0.034, 0.34, 2.9, 18], "600 K": [0.042, 0.24, 2.2, 15], "900 K": [0.41, 0.39, 1.7, 13]}}, "undoped_seebeck_coefficient_microvolt_per_K": {"300 K": -367, "600 K": -244, "900 K": -208}, "undoped_seebeck_coefficient_with_scattering_by_density_of_states_microvolt_per_K": {"300 K": -691, "600 K": -410, "900 K": -290}, "undoped_seebeck_coefficient_by_axis_microvolt_per_K": {"best conducting": {"300 K": -684, "600 K": -393, "900 K": -300}, "second": {"300 K": -451, "600 K": -272, "900 K": -40}, "third": {"300 K": 452, "600 K": 108, "900 K": -205}}, "undoped_conductivity_over_relaxation_time_1e18_per_ohm_m_s": {"300 K": 0.00011, "600 K": 0.053, "900 K": 0.58}, "undoped_conductivity_over_relaxation_time_by_axis_1e18_per_ohm_m_s": {"best conducting": {"300 K": 0.00016, "600 K": 0.08, "900 K": 0.85}, "second": {"300 K": 8.6e-05, "600 K": 0.041, "900 K": 0.46}, "third": {"300 K": 7.1e-05, "600 K": 0.037, "900 K": 0.43}}, "undoped_carriers_of_each_sign_per_cm3": {"300 K": 590000000000000.0, "600 K": 3.5e+17, "900 K": 4.7e+18}, "fermi_level_below_the_valence_band_top_eV": {"300 K": [-0.08, -0.02, 0.07, 0.2], "600 K": [-0.23, -0.12, 0.01, 0.18], "900 K": [-0.3, -0.24, -0.07, 0.14]}, "conductivity_mass_in_electron_masses": {"300 K": [0.51, 0.52, 0.57, 0.84], "600 K": [0.69, 0.69, 0.73, 1.0], "900 K": [0.92, 0.92, 0.95, 1.2]}, "seebeck_mass_in_electron_masses": {"300 K": [1.0, 1.0, 1.4, 2.1], "600 K": [1.6, 1.6, 1.7, 1.8], "900 K": [1.7, 1.7, 1.7, 1.7]}, "highest_power_factor_over_relaxation_time_1e10_W_per_m_K2_s": {"300 K": 19, "600 K": 36, "900 K": 45}, "doping_at_that_power_factor_per_cm3": {"300 K": 4e+20, "600 K": 4e+20, "900 K": 5e+20}, "seebeck_coefficient_at_that_power_factor_microvolt_per_K": {"300 K": 104, "600 K": 156, "900 K": 179}, "gap_of_these_bands_eV": 0.52}, "ground_state": {"method": "r²SCAN+rVV10", "program": "dft", "energy_above_hull_meV_per_atom": 0, "magnetic_order": "none"}, "notes_on_the_results": {"notes": ["The undoped crystal's own electrons and holes change the coefficient by 10 μV/K or more up to 10¹⁸ per cm³ at 600 K and up to 10¹⁹ at 900 K, and the second set's often at heavier doping and lower temperature too. Those values, of which some even have their sign reversed, hang on the gap, and on giving electrons and holes the same relaxation time. r²SCAN usually makes a gap too narrow. HSE06 gives these bands a gap of 0.68 eV.", "The bands have a gap of 0.52 eV, against a gap of 0.72 eV without spin–orbit coupling.", "Within 0.3 eV of their top, the valence bands have maxima at a point near k = (0.07, 0, 0.13) (2 valleys) and at a point near k = (0, 0.27, 0) (2 valleys, 0.25 eV lower). Here k is in the reciprocal axes of the conventional cell. Valleys with a barrier of under 15 meV between them count as one.", "The remaining notes are on the crystal's structure and ground state.", "Only estimates put some other structures of this formula higher, so one may still be lower. They rest partly on a stored DFT result in the DFT code's r²SCAN, shifted by a fit to the scale of the DFT code's r²SCAN+rVV10, and partly on a structure that a learned potential relaxed, and DFT didn't."]}, "run_times": {"this_property": ["r²SCAN single point, 2 runs (10 atoms): 7 s (30 k-points) and 18 s (120 k-points) on 4 vCPUs (AMD EPYC).", "r²SCAN single point with band energies, 3 runs (10 atoms, 72 k-points): from 10 s (bands at 58 k-points) to 13 s (bands at 113 k-points) on 16 vCPUs (AMD EPYC), summing to 33 s.", "r²SCAN single point with band energies (10 atoms, 72 k-points, bands at 15 k-points): 18 s on 4 vCPUs (AMD EPYC).", "r²SCAN+SOC single point with band energies, 5 runs (10 atoms, 72 k-points): from 25 s (bands at 37 k-points) to 89 s (bands at 201 k-points) on 16 vCPUs (AMD EPYC), summing to 4.8 min.", "BoltzTraP2, band interpolation and Boltzmann transport (10 atoms, 9 bands, 654 irreducible k-points): 32 s on 4 vCPUs (AMD EPYC).", "BoltzTraP2, band interpolation and search for valleys (10 atoms, 9 bands, 654 irreducible k-points): 25 s on 4 vCPUs (AMD EPYC).", "Together these used 93 vCPU-minutes."]}}